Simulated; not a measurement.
{"subject": "A step of wet etching: the Si–C bond of SiF₃–CH₂CH₂SiH₃, attacked in water by water, with 3 further water molecules", "context": "The cluster is a free molecule that stands for one site of SiC or SiCO, with no lattice to hold it. The etchant is met in rinses and every aqueous bath. Clusters and etchants are crossed systematically, so this needn't be a workable etch, and one step's rate isn't a film's etch rate.", "cluster_smiles": "F[Si:1](F)(F)[CH2:2]C[SiH3]", "etchant_smiles": "[OH2:3]", "numbered_atoms": "1 is the centre, 2 leaves it, and 3 or an atom like it attacks. Protons on N, O, S and halogens are free to move, so the names are of the starting forms.", "total_charge": 0, "method": {"search": "A learned potential (OrbMol-v2), with a correction for the solvent that we fitted to DFT, searched at random for the complexes, intermediates and saddles, with protons passing directly or by way of the other molecules. It kept only paths on which the named etchant breaks the named bond, though a water may bind the centre too, and which leave the cluster's other bonds whole. So an attack by another of the molecules, on another bond or on a capping group may be faster. Most of that search ran on a quicker network that we taught to copy the potential, which then refined the lowest. All structures are closed shells, so no path by way of radicals, or of the solid's own electrons and holes, was searched.", "structures_and_vibrations": "B3LYP-D4 in PySCF, in a C-PCM continuum of water with SMD's radii (but at least 2 Å for metals), then converged the lowest candidates, followed each saddle downhill to both its ends by relaxations in short steps, and gave the vibrations, by differences of its forces. Its basis is def2-SVP on H to F, and def2-TZVP on heavier atoms without the main groups' f functions, with diffuse functions on N, chalcogens and halogens. Every structure, vibration and energy here is from DFT or beyond. ", "energies": "Final energies are single points by PySCF, in the def2-TZVPD basis with density fitting, in SMD's continuum of water at 25 °C, with SMD18's radii for Br and I and at least 2 Å for each metal. Elements past Kr have def2's scalar-relativistic core potentials, and there is no other relativity, no spin–orbit coupling and no counterpoise correction. The second continuum is C-PCM, with 1.2 times the van der Waals radii (1.32 Å for H, and at least 2.4 Å for metals) and no surface tensions. The values in a vacuum are on the same structures. There most ions with two or more negative charges don't bind their last electrons, which only the basis holds in. CCSD(T) is a composite estimate of its basis limit in a vacuum, with ωB97M-V's solvation energy added: Hartree–Fock in quadruple zeta, MP2's correlation extrapolated from triple and quadruple zeta (both by PySCF), and Psi4's DLPNO-CCSD(T) less its local MP2 in triple zeta, with its normal cut-offs, but for a tight one on pairs and looser ones on triples. The bases are jun-cc-pV(n+d)Z for H, B to F and Al to Cl, cc-pwCVnZ for the d block, and aug-cc-pwCVnZ less its highest diffuse shell for the heavier p block, with core potentials from Cu on. The d block's outer cores and the heavier p block's d shells are correlated, and other cores are frozen. On 14 small reactions of ours, the local approximation was 0.014 eV (0.6% of their mean size) from canonical CCSD(T) on average, and at most 0.04 eV (3%), and bound every complex a little too weakly.", "charges_and_bond_orders": "Charges, Wiberg's bond orders (both in intrinsic atomic orbitals) and frontier levels are ωB97M-V's in SMD. Atoms are numbered by their lines in that point's own structure, and angles are in degrees.", "free_energies": "A free energy adds to each method's energy the zero-point and thermal terms of a rigid rotor and harmonic oscillator, with Grimme's free-rotor entropy for soft modes, at 1 mol/L. Each state is the lowest arrangement that was found for it, with no symmetry number or entropy of conformers, so values are for one bond. Changes of conformer and of hydrogen bonds, the moves of protons away from an intermediate's centre or within the reactants' and products' complexes, and a metal's uptake of water are all taken to be fast.", "barriers_and_rates": "The barrier is the largest rise in free energy along the path, from the separate reactants, their complex, or any intermediate that is reached before that rise's top. B3LYP-D4, with estimated thermal terms, judges which minima off the path are so reached. But where such a minimum seemed deep enough to raise the barrier, and its way in lay within about 30 kJ/mol of that top, ωB97M-V at 25 °C settles it for all methods. Every method's barrier is along the path that is lowest by ωB97M-V, which needn't be its own lowest. Rates are Eyring's, with no tunnelling or recrossing. The continuum is that of pure water at 25 °C at every temperature, which is a rough stand-in for a hot or concentrated bath, and its own entropy is counted in the energy. Bringing molecules together costs a gas's entropy here, so a barrier from the separate reactants probably grows too fast with temperature, by roughly 15 kJ/mol in 100 K, and these rates give no reliable activation energy."}, "known_errors": "These calculations missed their check against measurements, in every method. On 31 measured rates of molecules in water, ωB97M-V's barriers are 13 kJ/mol (17%) off on average, which is over a hundredfold in rate. It orders 49 of 53 clearly different pairs of molecules' rates rightly, but its differences are about as far off as the measured ones are large. Against 19 etch rates of Si, Ge and their compounds, each taken as one site's barrier, it's 27 kJ/mol (30%) off, and orders only 16 of 21 clear pairs rightly, so it doesn't predict selectivities. Its 22 activation energies are 30 kJ/mol (51%) too low on average. No molecule tested an oxidation, fluoride's attack on Si, or any bond of Si or Ge but Si–O, and nothing tested HfO₂, ZrO₂, a low-k film or any III–V compound but AlN. In our own tests, three new searches in place of the one, with an earlier and less thorough way of following them up, moved 102 barriers by 4 kJ/mol (6%) on average, 13 of them by over 10, and by at most 26. Converging and vibrating the structures again in a triple-zeta basis on every atom moved 21 smaller cases' barriers by 1.2 kJ/mol (1.4%) on average, and by at most 4. The forces leave out the grid's response. Adding it, on a finer grid, moved 34 structures' free energies by 0.3 kJ/mol on average (0.4% of a typical barrier), and by at most 3.", "separate_reactants": {"about": "The zero of every level is the cluster alone at 1 mol/L, and the etchant together with its waters at 13.8 mol/L, which is pure water's 55.3 shared among such clusters, each in the continuum.", "cluster": {"centre": "Si2", "centre's_charge": 2.04, "centre's_neighbours": [{"atoms": "Si2–C5", "group": "CH₂(C), which leaves", "length_ang": 1.825, "bond_order": 0.82, "charge": -0.77}, {"atoms": "Si2–F1", "group": "F", "length_ang": 1.599, "bond_order": 0.66, "charge": -0.57, "hydrogen_bonds_accepted": 0, "angle_from_the_leaving_atom": 113}, {"atoms": "Si2–F3", "group": "F", "length_ang": 1.599, "bond_order": 0.66, "charge": -0.57, "hydrogen_bonds_accepted": 0, "angle_from_the_leaving_atom": 114}, {"atoms": "Si2–F4", "group": "F", "length_ang": 1.6, "bond_order": 0.66, "charge": -0.57, "hydrogen_bonds_accepted": 0, "angle_from_the_leaving_atom": 113}], "highest_filled_eV": -10.532, "lowest_empty_eV": 0.855}, "etchant_with_its_waters": {"molecules": "4 H₂O", "highest_filled_eV": -11.552}}, "mechanism": "associative: the centre takes a new group, and the bond breaks afterwards", "lowest_path_found": [{"point": "the reactants' complex", "molecules": "Si₂C₂H₇F₃ + 4 H₂O", "free_energy_at_25_C_kJ_per_mol": {"ωB97M-V": 22.4, "PBE0-D3(BJ)": 22.2, "r²SCAN-D4": 20.9, "LC-ωPBE-D3(BJ)": 22.9, "ωB97M-V in C-PCM": 31.6}, "energy_without_thermal_terms_by_ωB97M-V_kJ_per_mol": -20.7, "centre": "Si2", "centre's_charge": 2.03, "centre's_neighbours": [{"atoms": "Si2–C5", "group": "CH₂(C), which leaves", "length_ang": 1.824, "bond_order": 0.81, "charge": -0.76}, {"atoms": "Si2–F1", "group": "F", "length_ang": 1.601, "bond_order": 0.65, "charge": -0.57, "hydrogen_bonds_accepted": 0, "angle_from_the_leaving_atom": 112}, {"atoms": "Si2–F3", "group": "F", "length_ang": 1.598, "bond_order": 0.66, "charge": -0.57, "hydrogen_bonds_accepted": 0, "angle_from_the_leaving_atom": 114}, {"atoms": "Si2–F4", "group": "F", "length_ang": 1.597, "bond_order": 0.66, "charge": -0.57, "hydrogen_bonds_accepted": 0, "angle_from_the_leaving_atom": 114}], "imaginary_modes_counted_as_real_per_cm": ["12i"]}, {"point": "saddle 1", "what": "Between the two ends of its descents, Si2–O10 forms, H22 moves from O10 to O9 and H26 moves from O9 to O11.", "unstable_mode_per_cm": "483i", "that_mode_mostly_changes": ["O9–H26", "O11–H26"], "free_energy_at_25_C_kJ_per_mol": {"ωB97M-V": 60.1, "PBE0-D3(BJ)": 55.7, "r²SCAN-D4": 47.3, "LC-ωPBE-D3(BJ)": 55.1, "ωB97M-V in C-PCM": 74.8}, "energy_without_thermal_terms_by_ωB97M-V_kJ_per_mol": 8.5, "centre": "Si2", "centre's_charge": 1.92, "centre's_neighbours": [{"atoms": "Si2–C5", "group": "CH₂(C), which leaves", "length_ang": 1.877, "bond_order": 0.74, "charge": -0.73}, {"atoms": "Si2–F1", "group": "F", "length_ang": 1.719, "bond_order": 0.51, "charge": -0.66, "hydrogen_bonds_accepted": 0, "angle_from_the_leaving_atom": 94}, {"atoms": "Si2–F3", "group": "F", "length_ang": 1.656, "bond_order": 0.58, "charge": -0.61, "hydrogen_bonds_accepted": 0, "angle_from_the_leaving_atom": 119}, {"atoms": "Si2–F4", "group": "F", "length_ang": 1.658, "bond_order": 0.59, "charge": -0.61, "hydrogen_bonds_accepted": 0, "angle_from_the_leaving_atom": 123}, {"atoms": "Si2–O10", "group": "OH", "length_ang": 1.805, "bond_order": 0.51, "charge": -0.85, "hydrogen_bonds_accepted": 2, "angle_from_the_leaving_atom": 92}], "other_changing_bonds": [{"atoms": "O9–H22", "length_ang": 1.021, "bond_order": 0.67}, {"atoms": "O9–H26", "length_ang": 1.253, "bond_order": 0.38}, {"atoms": "O10–H22", "length_ang": 1.583, "bond_order": 0.16}, {"atoms": "O11–H26", "length_ang": 1.17, "bond_order": 0.46}]}, {"point": "intermediate 1", "what": "an adduct", "molecules": "Si₂C₂H₈OF₃⁻ + H₃O⁺ + 2 H₂O", "free_energy_at_25_C_kJ_per_mol": {"ωB97M-V": 33.0, "PBE0-D3(BJ)": 32.3, "r²SCAN-D4": 26.6, "LC-ωPBE-D3(BJ)": 30.1, "ωB97M-V in C-PCM": 45.1}, "energy_without_thermal_terms_by_ωB97M-V_kJ_per_mol": -20.8, "centre": "Si2", "centre's_charge": 1.92, "centre's_neighbours": [{"atoms": "Si2–C5", "group": "CH₂(C), which leaves", "length_ang": 1.874, "bond_order": 0.74, "charge": -0.73}, {"atoms": "Si2–F1", "group": "F", "length_ang": 1.725, "bond_order": 0.49, "charge": -0.66, "hydrogen_bonds_accepted": 0, "angle_from_the_leaving_atom": 95}, {"atoms": "Si2–F3", "group": "F", "length_ang": 1.751, "bond_order": 0.45, "charge": -0.63, "hydrogen_bonds_accepted": 1, "angle_from_the_leaving_atom": 92}, {"atoms": "Si2–F4", "group": "F", "length_ang": 1.648, "bond_order": 0.6, "charge": -0.6, "hydrogen_bonds_accepted": 0, "angle_from_the_leaving_atom": 119}, {"atoms": "Si2–O11", "group": "OH", "length_ang": 1.702, "bond_order": 0.65, "charge": -0.85, "hydrogen_bonds_accepted": 1, "angle_from_the_leaving_atom": 122}], "imaginary_modes_counted_as_real_per_cm": ["40i"]}, {"point": "saddle 2", "what": "Between the two ends of its descents, Si2–C5 breaks, H22 moves from O9 to C5, H25 moves from O11 to O9 and H26 moves from O10 to O11.", "unstable_mode_per_cm": "1233i", "that_mode_mostly_changes": ["O9–H22", "C5–H22"], "free_energy_at_25_C_kJ_per_mol": {"ωB97M-V": 148.3, "PBE0-D3(BJ)": 141.8, "r²SCAN-D4": 127.0, "LC-ωPBE-D3(BJ)": 143.9, "ωB97M-V in C-PCM": 155.0}, "energy_without_thermal_terms_by_ωB97M-V_kJ_per_mol": 102.4, "centre": "Si2", "centre's_charge": 1.98, "centre's_neighbours": [{"atoms": "Si2–C5", "group": "CH₃(C), which leaves", "length_ang": 2.057, "bond_order": 0.43, "charge": -0.68}, {"atoms": "Si2–F1", "group": "F", "length_ang": 1.665, "bond_order": 0.54, "charge": -0.63, "hydrogen_bonds_accepted": 0, "angle_from_the_leaving_atom": 87}, {"atoms": "Si2–F3", "group": "F", "length_ang": 1.681, "bond_order": 0.53, "charge": -0.63, "hydrogen_bonds_accepted": 0, "angle_from_the_leaving_atom": 85}, {"atoms": "Si2–F4", "group": "F", "length_ang": 1.635, "bond_order": 0.6, "charge": -0.59, "hydrogen_bonds_accepted": 0, "angle_from_the_leaving_atom": 113}, {"atoms": "Si2–O8", "group": "OH", "length_ang": 1.663, "bond_order": 0.72, "charge": -0.87, "hydrogen_bonds_accepted": 1, "angle_from_the_leaving_atom": 132}], "other_changing_bonds": [{"atoms": "C5–H22", "length_ang": 1.343, "bond_order": 0.45}, {"atoms": "O9–H22", "length_ang": 1.32, "bond_order": 0.33}]}, {"point": "the products' complex", "molecules": "SiH₂O₂F₃⁻ + SiC₂H₈ + H₃O⁺ + H₂O", "free_energy_at_25_C_kJ_per_mol": {"ωB97M-V": -60.7, "PBE0-D3(BJ)": -56.3, "r²SCAN-D4": -71.9, "LC-ωPBE-D3(BJ)": -61.7, "ωB97M-V in C-PCM": -46.4}, "energy_without_thermal_terms_by_ωB97M-V_kJ_per_mol": -119.1, "centre": "Si2", "centre's_charge": 2.01, "centre's_neighbours": [{"atoms": "Si2–C5", "group": "CH₃(C), which leaves", "length_ang": 4.41, "bond_order": 0, "charge": -0.47}, {"atoms": "Si2–F1", "group": "F", "length_ang": 1.687, "bond_order": 0.51, "charge": -0.65, "hydrogen_bonds_accepted": 0}, {"atoms": "Si2–F3", "group": "F", "length_ang": 1.638, "bond_order": 0.6, "charge": -0.6, "hydrogen_bonds_accepted": 0}, {"atoms": "Si2–F4", "group": "F", "length_ang": 1.701, "bond_order": 0.51, "charge": -0.65, "hydrogen_bonds_accepted": 0}, {"atoms": "Si2–O9", "group": "OH", "length_ang": 1.694, "bond_order": 0.64, "charge": -0.85, "hydrogen_bonds_accepted": 1}, {"atoms": "Si2–O11", "group": "OH", "length_ang": 1.676, "bond_order": 0.68, "charge": -0.88, "hydrogen_bonds_accepted": 1}]}], "barrier": {"at_25_C_kJ_per_mol": {"ωB97M-V": 148.3, "PBE0-D3(BJ)": 141.8, "r²SCAN-D4": 127.0, "LC-ωPBE-D3(BJ)": 143.9, "ωB97M-V in C-PCM": 155.0}, "range_over_the_methods_kJ_per_mol": 28.0, "that_range_as_percent_of_ωB97M-V's_barrier": 19, "by_ωB97M-V_it_runs": "from the separate reactants to saddle 2", "its_parts_by_ωB97M-V_kJ_per_mol": {"energy_in_a_vacuum": 131.4, "the_continuum": -29.0, "zero_point_energy": -1.8, "thermal_enthalpy": -2.7, "minus_T_times_entropy": 50.5}, "the_same_rise_by_the_structures'_B3LYP-D4_kJ_per_mol": 154.2}, "rates": [{"celsius": 25, "barrier_by_ωB97M-V_kJ_per_mol": 148.3, "log10_of_the_rate_per_second_in_pure_water": {"ωB97M-V": -13.2, "PBE0-D3(BJ)": -12.0, "r²SCAN-D4": -9.4, "LC-ωPBE-D3(BJ)": -12.4, "ωB97M-V in C-PCM": -14.4}}, {"celsius": 80, "barrier_by_ωB97M-V_kJ_per_mol": 158.0, "log10_of_the_rate_per_second_in_pure_water": {"ωB97M-V": -10.5, "PBE0-D3(BJ)": -9.5, "r²SCAN-D4": -7.3, "LC-ωPBE-D3(BJ)": -9.8, "ωB97M-V in C-PCM": -11.5}}, {"celsius": 160, "barrier_by_ωB97M-V_kJ_per_mol": 172.2, "log10_of_the_rate_per_second_in_pure_water": {"ωB97M-V": -7.8, "PBE0-D3(BJ)": -7.0, "r²SCAN-D4": -5.2, "LC-ωPBE-D3(BJ)": -7.3, "ωB97M-V in C-PCM": -8.6}}], "another_path": {"mechanism": "associative: the centre takes a new group, and the bond breaks afterwards", "points": ["the reactants' complex", {"point": "saddle 3", "what": "Between the two ends of its descents, Si2–O11 forms.", "unstable_mode_per_cm": "44i", "that_mode_mostly_changes": ["Si2–O11"], "free_energy_at_25_C_kJ_per_mol": {"ωB97M-V": 27.1, "PBE0-D3(BJ)": 31.1, "r²SCAN-D4": 28.7, "LC-ωPBE-D3(BJ)": 30.6, "ωB97M-V in C-PCM": 34.7}, "energy_without_thermal_terms_by_ωB97M-V_kJ_per_mol": -15.6, "note": "By ωB97M-V, with the thermal terms, it lies under a neighbouring minimum, and so is no barrier from that side.", "centre": "Si2", "centre's_charge": 2.0, "centre's_neighbours": [{"atoms": "Si2–C5", "group": "CH₂(C), which leaves", "length_ang": 1.832, "bond_order": 0.81, "charge": -0.75}, {"atoms": "Si2–F1", "group": "F", "length_ang": 1.6, "bond_order": 0.65, "charge": -0.57, "hydrogen_bonds_accepted": 0, "angle_from_the_leaving_atom": 117}, {"atoms": "Si2–F3", "group": "F", "length_ang": 1.599, "bond_order": 0.66, "charge": -0.57, "hydrogen_bonds_accepted": 0, "angle_from_the_leaving_atom": 117}, {"atoms": "Si2–F4", "group": "F", "length_ang": 1.614, "bond_order": 0.63, "charge": -0.59, "hydrogen_bonds_accepted": 0, "angle_from_the_leaving_atom": 108}, {"atoms": "Si2–O11", "group": "OH₂", "length_ang": 2.906, "bond_order": 0.07, "charge": -0.82, "hydrogen_bonds_accepted": 0, "angle_from_the_leaving_atom": 83}], "other_imaginary_modes_counted_as_real_per_cm": ["11i"]}, {"point": "intermediate 2", "what": "an adduct", "molecules": "Si₂C₂H₉OF₃ + 3 H₂O", "free_energy_at_25_C_kJ_per_mol": {"ωB97M-V": 27.5, "PBE0-D3(BJ)": 29.8, "r²SCAN-D4": 26.8, "LC-ωPBE-D3(BJ)": 27.8, "ωB97M-V in C-PCM": 34.3}, "energy_without_thermal_terms_by_ωB97M-V_kJ_per_mol": -25.8, "centre": "Si2", "centre's_charge": 1.95, "centre's_neighbours": [{"atoms": "Si2–C5", "group": "CH₂(C), which leaves", "length_ang": 1.863, "bond_order": 0.76, "charge": -0.74}, {"atoms": "Si2–F1", "group": "F", "length_ang": 1.636, "bond_order": 0.6, "charge": -0.6, "hydrogen_bonds_accepted": 0, "angle_from_the_leaving_atom": 120}, {"atoms": "Si2–F3", "group": "F", "length_ang": 1.633, "bond_order": 0.61, "charge": -0.59, "hydrogen_bonds_accepted": 0, "angle_from_the_leaving_atom": 120}, {"atoms": "Si2–F4", "group": "F", "length_ang": 1.682, "bond_order": 0.55, "charge": -0.64, "hydrogen_bonds_accepted": 0, "angle_from_the_leaving_atom": 97}, {"atoms": "Si2–O11", "group": "OH₂", "length_ang": 1.94, "bond_order": 0.38, "charge": -0.72, "hydrogen_bonds_accepted": 0, "angle_from_the_leaving_atom": 93}], "imaginary_modes_counted_as_real_per_cm": ["26i"]}, {"point": "saddle 4", "what": "Between the two ends of its descents, Si2–C5 breaks and H22 moves from O8 to C5.", "unstable_mode_per_cm": "1268i", "that_mode_mostly_changes": ["C5–H22"], "free_energy_at_25_C_kJ_per_mol": {"ωB97M-V": 148.5, "PBE0-D3(BJ)": 143.9, "r²SCAN-D4": 128.9, "LC-ωPBE-D3(BJ)": 145.1, "ωB97M-V in C-PCM": 157.8}, "energy_without_thermal_terms_by_ωB97M-V_kJ_per_mol": 104.4, "centre": "Si2", "centre's_charge": 1.96, "centre's_neighbours": [{"atoms": "Si2–C5", "group": "CH₃(C), which leaves", "length_ang": 2.061, "bond_order": 0.43, "charge": -0.69}, {"atoms": "Si2–F1", "group": "F", "length_ang": 1.682, "bond_order": 0.52, "charge": -0.63, "hydrogen_bonds_accepted": 0, "angle_from_the_leaving_atom": 86}, {"atoms": "Si2–F3", "group": "F", "length_ang": 1.68, "bond_order": 0.52, "charge": -0.64, "hydrogen_bonds_accepted": 0, "angle_from_the_leaving_atom": 85}, {"atoms": "Si2–F4", "group": "F", "length_ang": 1.641, "bond_order": 0.6, "charge": -0.6, "hydrogen_bonds_accepted": 0, "angle_from_the_leaving_atom": 113}, {"atoms": "Si2–O8", "group": "OH", "length_ang": 1.647, "bond_order": 0.77, "charge": -0.92, "hydrogen_bonds_accepted": 0, "angle_from_the_leaving_atom": 131}], "other_changing_bonds": [{"atoms": "C5–H22", "length_ang": 1.358, "bond_order": 0.43}]}, "the products' complex"], "barrier_at_25_C_kJ_per_mol": {"ωB97M-V": 148.5, "PBE0-D3(BJ)": 143.9, "r²SCAN-D4": 128.9, "LC-ωPBE-D3(BJ)": 145.1, "ωB97M-V in C-PCM": 157.8}}, "net_reaction": {"about": "That bond's reaction with the neutral reagent, between separate molecules in the continuum with no explicit water, each at 1 mol/L but for water, which is pure. Against eight measured equilibria, ωB97M-V's net reactions are 28 kJ/mol (109%) too favourable for the four in which HF replaces a borate's OH, and 6 (47%) off on average for the rest.", "smiles": "F[Si](F)(F)CC[SiH3] + O >> CC[SiH3] + O[Si](F)(F)F", "free_energy_at_25_C_kJ_per_mol": {"ωB97M-V": -92.7, "PBE0-D3(BJ)": -87.3, "r²SCAN-D4": -98.2, "LC-ωPBE-D3(BJ)": -86.6, "CCSD(T)": -96.0, "ωB97M-V in C-PCM": -100.1}, "energy_without_thermal_terms_by_ωB97M-V_kJ_per_mol": -78.2}, "starts_in_the_search": 8673, "series": ["SiF₃ bound to a bridging C, in which what changes is the group that leaves", "SiF₃–CH₂CH₂SiH₃ with each etchant"], "structures_ang": {"the separate cluster": ["F 0.059 -1.820 2.422", "Si 0.938 -0.571 1.947", "F 1.244 0.261 3.278", "F 2.342 -1.196 1.503", "C 0.139 0.411 0.633", "C -0.160 -0.407 -0.647", "Si -0.964 0.615 -2.005", "H -0.785 0.840 1.060", "H 0.802 1.268 0.416", "H -0.828 -1.255 -0.419", "H 0.766 -0.844 -1.056", "H -1.222 -0.224 -3.205", "H -0.077 1.743 -2.395", "H -2.255 1.181 -1.533"], "the reactants' complex": ["F 0.141 -0.244 -3.859", "Si 0.654 -0.304 -2.343", "F 0.927 -1.854 -2.069", "F 2.086 0.403 -2.364", "C -0.531 0.448 -1.178", "C -1.891 -0.289 -1.137", "Si -3.148 0.533 -0.007", "O 2.836 -1.086 0.450", "O 2.274 1.556 0.946", "O 0.409 -1.797 1.531", "O 0.209 0.747 2.570", "H -0.057 0.468 -0.183", "H -0.653 1.503 -1.481", "H -1.758 -1.331 -0.800", "H -2.337 -0.347 -2.145", "H -2.631 0.608 1.385", "H -4.422 -0.232 0.001", "H -3.427 1.919 -0.470", "H 2.749 -0.115 0.623", "H 3.555 -1.381 1.028", "H 1.519 1.374 1.559", "H 2.920 2.046 1.477", "H 1.277 -1.628 1.086", "H -0.221 -1.944 0.810", "H 0.175 -0.180 2.224", "H -0.655 1.126 2.348"], "saddle 1": ["F 3.717 0.221 -0.876", "Si 2.395 -0.020 0.197", "F 2.524 -1.645 -0.095", "F 3.339 0.617 1.401", "C 1.195 1.006 -0.820", "C 0.076 0.164 -1.481", "Si -1.237 1.205 -2.320", "O -1.139 1.047 1.819", "O -0.488 -2.369 1.111", "O 1.147 -0.379 1.450", "O -2.488 -1.012 1.082", "H 0.748 1.762 -0.153", "H 1.745 1.562 -1.594", "H -0.439 -0.465 -0.739", "H 0.501 -0.532 -2.225", "H -1.891 2.103 -1.328", "H -0.648 2.062 -3.385", "H -2.293 0.359 -2.942", "H -1.172 1.791 1.197", "H -2.072 -0.123 1.377", "H -0.328 -2.790 0.251", "H 0.217 -1.638 1.214", "H 1.525 -0.533 2.329", "H -0.248 0.626 1.681", "H -3.115 -1.285 1.774", "H -1.568 -1.735 1.077"], "intermediate 1": ["F 1.617 -0.874 -2.826", "Si 1.565 0.378 -1.640", "F 1.465 1.789 -0.609", "F 2.882 1.068 -2.350", "C 1.805 -0.771 -0.180", "C 0.470 -1.087 0.539", "Si 0.670 -2.198 2.036", "O -0.430 2.578 1.110", "O -3.097 -0.583 0.127", "O -1.913 1.557 -0.711", "O 0.016 0.804 -2.206", "H 2.278 -1.707 -0.517", "H 2.506 -0.299 0.530", "H -0.241 -1.572 -0.152", "H -0.022 -0.159 0.876", "H 1.279 -3.501 1.653", "H -0.642 -2.475 2.684", "H 1.559 -1.562 3.047", "H 0.381 2.372 0.590", "H -0.461 3.545 1.175", "H -2.522 -1.099 0.716", "H -2.380 0.722 -0.357", "H -1.157 1.250 -1.340", "H -1.429 2.010 0.073", "H -0.302 0.221 -2.912", "H -3.896 -0.404 0.647"], "saddle 2": ["F -1.279 0.723 -1.118", "Si -1.028 -0.916 -1.272", "F -0.566 -2.530 -1.360", "F -1.336 -0.870 -2.878", "C 0.948 -0.542 -0.838", "C 1.552 0.809 -0.423", "Si 3.242 1.143 -1.175", "O -2.343 -1.235 -0.306", "O 0.061 -1.202 1.544", "O -3.428 0.540 1.481", "O -1.007 0.905 2.645", "H 1.624 -1.394 -0.658", "H 0.886 -0.574 -1.949", "H 0.879 1.632 -0.703", "H 1.656 0.853 0.674", "H 4.215 0.094 -0.767", "H 3.757 2.464 -0.730", "H 3.160 1.140 -2.660", "H -2.486 -2.168 -0.085", "H -3.106 -0.081 0.785", "H 0.916 -1.395 1.964", "H 0.300 -0.907 0.280", "H -3.799 1.293 0.998", "H -0.592 1.710 2.298", "H -0.309 -0.377 2.008", "H -1.917 0.885 2.244"], "the products' complex": ["F -1.043 -2.821 1.725", "Si -1.789 -1.312 1.614", "F -3.037 -1.864 2.520", "F -2.540 0.213 1.548", "C -0.872 1.469 -1.683", "C 0.155 1.730 -0.572", "Si 1.929 1.802 -1.171", "O 0.775 -1.994 -0.887", "O -0.430 -0.640 2.370", "O 1.773 -1.407 1.323", "O -1.806 -1.469 -0.054", "H -0.849 2.259 -2.451", "H -0.679 0.510 -2.191", "H -0.068 2.678 -0.051", "H 0.099 0.942 0.197", "H 2.293 0.546 -1.884", "H 2.872 1.973 -0.032", "H 2.137 2.932 -2.118", "H -0.187 -1.818 -0.724", "H 1.038 -1.388 -1.598", "H 0.939 -1.058 1.822", "H -0.473 0.321 2.493", "H 1.436 -1.643 0.338", "H 2.418 -0.679 1.268", "H -2.192 -0.713 -0.523", "H -1.898 1.432 -1.281"], "saddle 3": ["F -1.000 1.533 2.577", "Si -1.892 0.562 1.671", "F -2.299 -0.725 2.527", "F -3.287 1.370 1.593", "C -1.307 0.273 -0.041", "C -1.023 1.595 -0.794", "Si -0.549 1.338 -2.594", "O 2.284 0.582 0.603", "O 1.997 -1.671 -1.016", "O 0.310 -3.056 0.656", "O 0.559 -0.836 2.365", "H -2.108 -0.299 -0.542", "H -0.422 -0.377 -0.028", "H -0.210 2.157 -0.302", "H -1.906 2.257 -0.776", "H -0.294 2.643 -3.259", "H -1.644 0.641 -3.320", "H 0.678 0.506 -2.704", "H 3.191 0.822 0.852", "H 1.894 1.399 0.253", "H 1.564 -1.389 -1.836", "H 2.127 -0.840 -0.504", "H 0.916 -2.633 -0.001", "H 0.764 -3.866 0.931", "H 1.199 -0.318 1.837", "H 0.457 -1.670 1.855"], "intermediate 2": ["F -0.856 1.551 2.438", "Si -1.585 0.296 1.683", "F -2.145 -0.958 2.567", "F -3.072 1.079 1.762", "C -1.489 0.152 -0.171", "C -0.836 1.400 -0.818", "Si -0.679 1.268 -2.682", "O 2.325 0.591 0.902", "O 2.040 -1.466 -1.013", "O 0.457 -2.861 0.724", "O 0.135 -0.562 1.951", "H -2.513 0.026 -0.559", "H -0.930 -0.754 -0.450", "H 0.175 1.570 -0.411", "H -1.414 2.310 -0.582", "H -0.061 2.490 -3.263", "H -2.012 1.072 -3.314", "H 0.172 0.101 -3.045", "H 3.127 0.533 1.446", "H 2.264 1.521 0.633", "H 1.526 -1.143 -1.769", "H 2.169 -0.680 -0.439", "H 1.051 -2.474 0.031", "H 1.000 -3.513 1.195", "H 0.929 -0.062 1.619", "H 0.222 -1.488 1.564"], "saddle 4": ["F -1.153 0.797 -0.996", "Si -1.099 -0.867 -1.230", "F -0.789 -2.500 -1.473", "F -1.518 -0.684 -2.806", "C 0.931 -0.711 -0.910", "C 1.702 0.550 -0.486", "Si 3.357 0.751 -1.350", "O -2.328 -1.192 -0.182", "O 0.145 -1.333 1.512", "O -3.375 0.922 1.284", "O -0.972 0.735 2.640", "H 1.523 -1.636 -0.801", "H 0.806 -0.686 -2.015", "H 1.099 1.449 -0.679", "H 1.890 0.532 0.601", "H 3.168 0.832 -2.824", "H 4.246 -0.407 -1.066", "H 4.039 1.990 -0.893", "H -2.728 -0.418 0.270", "H -4.176 0.746 1.802", "H 1.025 -1.466 1.904", "H 0.318 -1.042 0.255", "H -3.555 1.750 0.809", "H -1.835 0.875 2.182", "H -0.259 -0.527 1.980", "H -0.460 1.540 2.470"]}, "run_times": ["search by a learned potential (OrbMol-v2) plus a model of solvation (26 atoms): 1,007 s on 32 vCPUs (AMD EPYC).", "convergence of saddles, with the descents to their ends, by B3LYP-D4 in C-PCM water, in PySCF, 4 runs (26 atoms): 485 to 1,121 s each on 8 vCPUs (AMD EPYC, Intel Xeon).", "relaxation of the lowest candidates by B3LYP-D4 in C-PCM water, in PySCF, 4 runs (26 atoms): 380 to 533 s each on 8 vCPUs (AMD EPYC, Intel Xeon).", "vibrations by B3LYP-D4 in C-PCM water, in PySCF, 9 runs (14 to 26 atoms): 145 to 1,219 s each on 16 vCPUs (AMD EPYC).", "search by a learned potential (OrbMol-v2) plus a model of solvation, 3 runs (11 to 14 atoms): 21 to 287 s each on 16 vCPUs (AMD EPYC).", "relaxation of the lowest candidates by B3LYP-D4 in C-PCM water, in PySCF, 5 runs (3 to 14 atoms): 15 to 133 s each on 4 vCPUs (AMD EPYC).", "vibrations by B3LYP-D4 in C-PCM water, in PySCF, 4 runs (3 to 12 atoms): 7 to 235 s each on 4 vCPUs (AMD EPYC, Intel Xeon).", "search by a learned potential (OrbMol-v2) plus a model of solvation, 2 runs (3 to 6 atoms): 10 to 93 s each on 4 vCPUs (AMD EPYC).", "def2-TZVPD single points in PySCF, in four functionals in SMD water, and in ωB97M-V also in C-PCM and a vacuum, 13 runs (3 to 26 atoms): 18 to 1,005 s each on 4 vCPUs (AMD EPYC, Intel Xeon)."]}